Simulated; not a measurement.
{"formula": "Cu2(PO4)(OH)", "space_group": "P2_1/c", "property": "magnetic ordering temperature, exchange couplings and magnons", "method": {"name": "r²SCAN+U (U = 3 eV on Cu) fit to collinear orders' energies, with a classical Monte Carlo", "program": "The DFT code and UppASD 6.0.2", "known_error": "Our tests had too few crystals with such spins to give its error."}, "notes": ["These values belong to the calculated collinear order, which may well not be the real one, and another order would have others.", "The couplings are from the energies of collinear orders, with the relaxed crystal held. 22 runs were made, in cells of up to 72 atoms. The k-meshes have 12 to 24 points.", "Without a U, this fit gave KCuF₃ five times its measured temperature, so with spins on Cu its temperatures may be far too high.", "The Curie–Weiss temperature is much rougher than an ordering temperature, and can have the wrong sign where couplings compete.", "A coupling's neighbours are the number of such pairs that an atom of its first site has, on average.", "With the same couplings, quantum spins S would have mean-field and Curie–Weiss temperatures (S + 1)/S times as large as these classical ones.", "With a U the couplings and magnons may still be too strong. Classical spins order too low, which can hide that in the temperature.", "An element's sites are numbered as they come in the structure.", "The remaining notes are on the crystal's structure and ground state.", "In our tests on ten oxides and oxychlorides of divalent Cu, the gap in r²SCAN with a U missed measured ones by 0.4 eV on average, and was from 1.0 too narrow to 0.4 too wide.", "r²SCAN+U can choose the wrong magnetic order, or give one to a crystal that really has none."], "caution": "Some of these results are doubtful; see the notes after them.", "values": {"neel_temperature_K": null, "mean_field_temperature_K": null, "curie_weiss_temperature_K": -48, "model_keeps_the_order": null, "magnon_bandwidth_meV": null, "mean_spins_with_what_they_induce_μB": {"Cu1": 1.0, "Cu2": 1.0}, "chief_couplings": [{"pair": "Cu2–Cu2", "distance_Å": 2.94, "neighbours": 1, "spins": "parallel", "J_meV": 1.28}, {"pair": "Cu2–Cu2", "distance_Å": 2.94, "neighbours": 1, "spins": "opposed", "J_meV": 0.88}, {"pair": "Cu1–Cu1", "distance_Å": 3.06, "neighbours": 1, "spins": "opposed", "J_meV": -3.37}, {"pair": "Cu1–Cu1", "distance_Å": 5.4, "neighbours": 2, "spins": "opposed", "J_meV": -0.97}, {"pair": "Cu1–Cu1", "distance_Å": 5.4, "neighbours": 2, "spins": "parallel", "J_meV": -0.36}, {"pair": "Cu1–Cu2", "distance_Å": 3.4, "neighbours": 1, "spins": "opposed", "J_meV": -4.01}, {"pair": "Cu1–Cu2", "distance_Å": 3.47, "neighbours": 1, "spins": "opposed", "J_meV": -7.06}, {"pair": "Cu1–Cu2", "distance_Å": 3.59, "neighbours": 1, "spins": "opposed", "J_meV": 0.31}, {"pair": "Cu1–Cu2", "distance_Å": 3.68, "neighbours": 1, "spins": "parallel", "J_meV": 0.25}]}, "structure": {"cell": {"a": 5.887, "b": 8.387, "c": 9.98, "beta": 126.25}, "sites": [["Cu", "4e", 0.1493, 0.126, 0.1376], ["Cu", "4e", 0.2513, 0.0018, 0.5018], ["H", "4e", 0.4331, 0.2101, 0.4225], ["P", "4e", 0.2272, 0.7483, 0.2334], ["O", "4e", 0.0675, 0.6161, 0.6027], ["O", "4e", 0.1334, 0.5879, 0.1341], ["O", "4e", 0.1498, 0.7493, 0.8546], ["O", "4e", 0.3748, 0.1034, 0.376], ["O", "4e", 0.4546, 0.2291, 0.6721]], "relaxed_in": "r²SCAN+U (U = 3 eV on Cu)", "starting_structure": "a measured one from the Crystallography Open Database"}, "ground_state": {"method": "r²SCAN+U", "program": "dft", "energy_above_hull_meV_per_atom": 0, "magnetic_order": "antiferromagnetic"}, "notes_on_the_results": {"notes": ["They are fitted to E = −Σ J e·e over pairs of unit vectors, so a positive J favours parallel spins. There are 16 couplings, out to 5.5 Å, which take in those of longer bonds. Of the couplings, 7 are too small to tell from none, and taken as none. The fit misses the energies by 0.23 meV per spin, where those energies span 13 meV per spin. With only 7 of the couplings it misses by 0.68, so the others may be standing in for something else, and the results are rough.", "All of one atom's couplings add up to: Cu1 +15.6, Cu2 +11.4 meV. In such a sum each counts as positive where it favours this order. In the model, parallel spins lie 13 meV per spin above this order, with the structure held.", "Cooled in UppASD, the model ends in a spiral or canted state, 0.37 meV per spin below this order. That gain is 5.1% of the cooled state's energy. In that state the Cu2–Cu2 pairs at 2.94 Å that are opposed in this order have a mean cosine of +0.97, and the Cu1–Cu1 pairs at 5.40 Å that are opposed in this order have a mean cosine of −0.50. The gain is under twice what the fit misses its own energies by, so it doesn't show which state is really lower.", "In a classical Monte Carlo (UppASD) the cooled state orders at 16 K, against 55 K in mean field. Since that state isn't the collinear order that was calculated, neither of its temperatures is given as a value."]}, "run_times": {"this_property": ["r²SCAN+U single point, 22 runs (spin-polarised): from 16 s (36 atoms, 24 k-points) to 37 s (72 atoms, 12 k-points) on 16 vCPUs, summing to 8.7 min.", "UppASD, classical Heisenberg Monte Carlo temperature scan with the model's ground state (16 spins and 60 couplings per cell, supercells of some thousands of spins): 37 s on 16 vCPUs (Intel Xeon).", "Together these used 2.5 vCPU-hours."]}}